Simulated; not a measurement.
{"formula": "Ag2Ga2TeS3", "space_group": "C2", "property": "self-trapping of a carrier as a small polaron", "of": {"carrier": "hole"}, "method": {"name": "r²SCAN supercell at one k-point, searched from several distortions in PBEsol, with the carrier's self-interaction avoided by taking its energy from an orbital of the distorted, neutral cell and its forces from a run with a twentieth of it", "program": "VASP 6.6.1, with our DFT code for the permittivities", "known_error": "In 34 cases in oxides and halides, of which only three were free holes, it agreed with measurement on whether a carrier traps itself."}, "notes": ["A starting distortion around a single atom was calculated for Ag, S and Te, and for no other element.", "Only a few of the crystal's bonds and sites were distorted, so a trap elsewhere isn't ruled out.", "The values leave out spin–orbit coupling.", "The remaining notes are on the crystal's structure and ground state.", "r²SCAN puts Cu's and Ag's filled d levels too high, so such a compound's gap is typically 0.6 to 1.1 eV too narrow, and can close."], "values": {"trapping_energy_eV": 0.0}, "structure": {"cell": {"a": 12.124, "b": 5.797, "c": 6.044, "beta": 117.53}, "sites": [["Ag", "4c", 0.143, 0, 0.8735], ["Ga", "4c", 0.1292, 0.4557, 0.3928], ["Te", "2a", 0, 0.703, 0], ["S", "2b", 0, 0.2462, 0.5], ["S", "4c", 0.2492, 0.7123, 0.7033]], "relaxed_in": "r²SCAN", "starting_structure": "a calculated one, made by putting other elements into a structure from the Materials Project or the Crystallography Open Database and relaxing it with the learned potential PET-OMat"}, "ground_state": {"method": "r²SCAN", "program": "our DFT code", "energy_above_hull_meV_per_atom": 25, "magnetic_order": "none"}, "notes_on_the_results": {"notes": ["The supercell has 48 atoms, and its images lie 10.7 Å apart. In that cell, at one mean-value k-point, away from Γ, VASP relaxed seven starting distortions with PBEsol, in which none bound the hole, and then the likeliest of them with r²SCAN. In r²SCAN, at that k-point, the undistorted cell's highest filled orbital is 39% on Ag, 35% on S and 22% on Te, counting only what lies within spheres about the atoms.", "No self-trapped hole was found. From the likeliest starting structure it spread too far to count as localised in both functionals, even when the forces that it exerts on the atoms were artificially increased. So the trapping energy is given as 0. A large polaron, wider than the cell, isn't ruled out."]}, "run_times": {"this_property": ["Our DFT code, r²SCAN single point (8 atoms, 60 k-points): 7 s on 4 vCPUs (Intel Xeon).", "Our DFT code, r²SCAN DFPT Γ-point phonons, permittivity and Born charges with their ground state (8 atoms, 120 k-points, 8×8×8 k-mesh for the density and further k-points of its own for the field's response): 99 s on 16 vCPUs (AMD EPYC).", "pydefect, finite-size charge corrections: 2 s on 4 vCPUs (AMD EPYC)."]}}